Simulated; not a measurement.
{"title": "Ligand exchange on a hydrogen-ended face, on Si(100)-(2×1), with one H on each dimer atom: ZnCl₂ binds at Si–H and loses Cl as HCl", "sort": "ligand exchange on a hydrogen-ended face", "process": "Steps of this sort occur in a precursor's half-cycle of atomic layer deposition. These molecules and this surface are one of many combinations that were calculated for comparison, and need not be a working process.", "equation": "Si–H* + ZnCl₂ → Si–ZnCl* + HCl", "notation": "A star marks what is bound to the surface.", "surface": "Si(100)-(2×1), with one H on each dimer atom", "molecules": ["ZnCl₂, zinc dichloride", "HCl, hydrogen chloride"], "series": [{"series": "on several surfaces: ZnCl₂ binds at X–H and loses Cl as HCl", "what_changes": "the surface", "here": "Si(100)-(2×1), with one H on each dimer atom"}, {"series": "on Si(100)-(2×1), with one H on each dimer atom: ZnL₂ binds at Si–H and loses L as HL", "what_changes": "the ligand L", "here": "Cl"}], "method": {"slab": "The slab was cut from the bulk crystal, with 7 atomic layers and an H-capped back. The lowest 2 layers and their H are held. The cell has r²SCAN+rVV10's own lattice constants. This is the flat monohydride, whereas a wafer that was last cleaned in HF is rougher and richer in H. For this record DFT relaxed all but the 32 held atoms of the slab's 80 (Si₅₆H₂₄), in a periodic cell of 10.87 by 10.87 Å at 90° (1.18 nm²) that is 25 Å high. Any DFT that went into making the slab beforehand, as for its lattice constants, was done in our DFT code, another plane-wave PAW code.", "dft": "Plane-wave PAW DFT in VASP 6.6.1, with a cutoff of 500 eV, a 2×2 mesh of k-points shifted from Γ by 0.5 and 0.5 of a step, Gaussian smearing of 0.01 eV and a dipole correction. Each gas is one molecule in a box, at the same cutoff. The PAW datasets are VASP's Cl_h, H_GW, Si and Zn_GW, whose projectors are applied in real space on slabs. Structures were converged on r²SCAN+rVV10's own forces, to 0.03 eV/Å unless a doubt says otherwise, by our optimiser, in which a learned potential only chooses the next point. Each energy is then a single point from a fresh start, with its total moment held at a whole number. Where a closed shell on a slab had orbitals that polarise easily, or a narrow gap, a start with opposed moments was tried too, and a triplet if that won, if the gap was narrow or, in r²SCAN+rVV10, if one atom had filled and empty levels close together. A molecule with a small gap was tried at other total moments. Other methods began from r²SCAN+rVV10's moments, and on a slab kept an open shell's total. The lowest state is given, and that search can miss a lower one. The values in HSE06-D3(BJ), rev-vdW-DF2 and RPBE are such single points on r²SCAN+rVV10's structures, and not those methods' own minima or saddles. RPBE has no dispersion term, so can put a state that dispersion binds, as it does a large adsorbed molecule, far too high. Short launches in RPBE start each run, seed its spins, and print the charges of r²SCAN+rVV10's orbitals, which they then hold still. Their energies and forces, of which VASP can warn, aren't used.", "search": "Paths were searched with the potential PET-MAD (PET-MAD-S 1.6, learned from r²SCAN without spin), with D3(BJ) added. From 2 choices of reacting atoms it relaxed 208 poses with the bonds half made, tried to climb from 20 of them to saddles, and drove the bonds from 20 other starts, and found 40 paths, repeats included. A second learned potential made 132 further searches for saddles and relaxed 200 poses of the adsorbed gas. 4 of the lowest paths were then tried in DFT. The record gives one that runs downhill from the gas if there is one, and otherwise the lowest, preferring those without side reactions. Each saddle has a negative curvature in DFT, and was followed down on both sides. A lower path, or another reaction altogether, may exist. Any barrier between the gas and the path's start wasn't searched for in DFT.", "clusters": "A value “on a cluster” is the slab's in HSE06-D3(BJ), plus the named method's less HSE06-D3(BJ)'s on H10Cl2Si4Zn, which is cut from each structure around the reacting atoms, with H on its 8 cut bonds. A gas is its own cluster. Those runs are PySCF's, all-electron and scalar-relativistic (X2C), with density fitting and no counterpoise correction. The functionals are in x2c-TZVPPall with added diffuse functions, and the VV10 and rVV10 terms are evaluated on densities that were converged without them. CCSD(T) is on restricted Hartree–Fock orbitals in x2c-TZVPPall, with a frozen core, and without the empty natural orbitals that MP2 and HSE06 hardly fill. MP2 adds those orbitals and the step to x2c-QZVPPall with diffuse functions, without extrapolating. Whatever the cluster leaves out, such as most of a molecule's binding by dispersion, stays the hybrid's. As a test of the cut, the change from r²SCAN+rVV10 to HSE06-D3(BJ) in the barrier differs by 0.02 eV between cluster and slab, or 1% of that value. In six other cases, ωB97M-V's values on a cluster lay a mean 0.07 eV (6%) from its values on the whole slab in our DFT code, mostly binding more, and 0.19 eV (25%) for one adsorption.", "zero_point_terms": "They are harmonic, from the vibrations of 9 atoms at and around the reacting bonds, with all the others held. Each is for r²SCAN+rVV10's own states, and needn't suit a method whose value is between others. DFT's are from central differences of 0.03 Å, which soften the turning of an X–H, so that a free H₂'s or HF's reads up to about 200i cm⁻¹. "}, "known_errors": ["This sort of step hasn't been checked against measurements. Where 17 of our saddles' energies from the gas were set against experiments, mostly for small molecules on silicon and metals, r²SCAN+rVV10 was off by 0.38 eV on average (70% of their mean size), and too low in 16. On the same structures the error was 0.30 eV (55%) in rev-vdW-DF2, 0.28 eV (51%) in RPBE. These checks, and any counts of repeated searches, are from calculations in our DFT code, another code. On our DFT code's structures for 81 cases, VASP's barriers and energies differed from that code's by a mean 0.016 eV in r²SCAN+rVV10 (1.4% of their mean size), by 0.009 eV or less in HSE06-D3(BJ) and RPBE (under 1%), and by 0.031 eV in rev-vdW-DF2 (3%). In the 38 quickest of 64 cases that were repeated whole, r²SCAN+rVV10's values differed by a median 0.013 eV (1%). But three of those searches ended with another path or site, and had values up to fourfold, or 1.5 eV, apart.", "In 97 random steps of this kind, searched with one potential, a second search with twice the tries found a path more than 0.1 eV lower, or one with no barrier, in 16, where barriers averaged 0.9 eV. Three slower ones hadn't ended, and neither search can find a mechanism that wasn't among its routes.", "In our DFT code, a finer k-mesh moved barriers and reaction energies by under 0.01 eV on average (under 1%), and by 0.17 eV at most.", "Energies are electronic ones, extrapolated to no smearing, with no zero-point, thermal or entropy terms and no spin–orbit coupling. They hold for this slab and coverage, and the slab's size wasn't varied for this case."], "reacting_bonds": {"site_and_mechanism": "at a SiH bonded to three Si, with that group's own hydrogen", "bonds_to_form": ["H79–Cl83", "Zn81–Si55"], "bonds_to_break": ["Si55–H79"], "bonds_free_to_break_or_stay": ["Zn81–Cl83"]}, "outcome": "One saddle was found on the path.", "values": [{"quantity": "barrier", "definition": "The energy of the saddle less that of the path's start.", "eV": {"r²SCAN+rVV10": 1.33, "CCSD(T) on a cluster": 1.6, "HSE06-D3(BJ)": 1.37, "rev-vdW-DF2": 1.21, "RPBE": 1.01, "ωB97M-V on a cluster": 1.65}, "agreement": "The slab's 3 methods with dispersion span 0.16 eV, or 12% of r²SCAN+rVV10's value.", "zero_point_term_to_add_eV": {"r²SCAN+rVV10": -0.1}}, {"quantity": "saddle's energy from the gas", "definition": "The energy of the saddle less that of the reactants apart. It's negative where the saddle lies below the gas's level.", "eV": {"r²SCAN+rVV10": 0.77, "CCSD(T) on a cluster": 0.99, "HSE06-D3(BJ)": 0.74, "rev-vdW-DF2": 0.78, "RPBE": 1.35, "ωB97M-V on a cluster": 1.08}, "agreement": "The slab's 3 methods with dispersion agree on the sign, and span 0.04 eV, or 5% of r²SCAN+rVV10's value. RPBE, without dispersion, has the same sign as r²SCAN+rVV10.", "zero_point_term_to_add_eV": {"r²SCAN+rVV10": -0.08}}, {"quantity": "reverse barrier", "definition": "The energy of the saddle less that of the path's end.", "eV": {"r²SCAN+rVV10": 0.64, "CCSD(T) on a cluster": 0.88, "HSE06-D3(BJ)": 0.74, "rev-vdW-DF2": 0.66, "RPBE": 0.62, "ωB97M-V on a cluster": 0.96}, "agreement": "The slab's 3 methods with dispersion span 0.10 eV, or 16% of r²SCAN+rVV10's value.", "zero_point_term_to_add_eV": {"r²SCAN+rVV10": -0.09}}, {"quantity": "largest rise", "definition": "Each method's own largest rise from one state to a later one, between the reactants and the products, among the states that it calculated. In r²SCAN+rVV10 it's from the path's start to the saddle.", "eV": {"r²SCAN+rVV10": 1.33, "CCSD(T) on a cluster": 1.6, "HSE06-D3(BJ)": 1.37, "rev-vdW-DF2": 1.21, "RPBE": 1.35, "ωB97M-V on a cluster": 1.65}, "agreement": "The slab's 3 methods with dispersion span 0.16 eV, or 12% of r²SCAN+rVV10's value.", "zero_point_term_to_add_eV": {"r²SCAN+rVV10": -0.1}}, {"quantity": "adsorption energy", "definition": "The energy of the path's start less that of the reactants apart. It's negative where the gas binds, before it reacts. Only places near the reacting sites were searched.", "eV": {"r²SCAN+rVV10": -0.56, "CCSD(T) on a cluster": -0.61, "HSE06-D3(BJ)": -0.63, "rev-vdW-DF2": -0.43, "RPBE": 0.34, "ωB97M-V on a cluster": -0.57}, "agreement": "The slab's 3 methods with dispersion agree on the sign, and span 0.20 eV, or 36% of r²SCAN+rVV10's value. RPBE, without dispersion, has the opposite sign to r²SCAN+rVV10.", "zero_point_term_to_add_eV": {"r²SCAN+rVV10": 0.01}}, {"quantity": "reaction energy", "definition": "The energy of the products apart less that of the reactants apart. It's negative where the step releases energy. The surface after was relaxed from this path's end, and may not be in its lowest form.", "eV": {"r²SCAN+rVV10": 0.45, "CCSD(T) on a cluster": 0.4, "HSE06-D3(BJ)": 0.32, "rev-vdW-DF2": 0.37, "RPBE": 0.51, "ωB97M-V on a cluster": 0.42}, "agreement": "The slab's 3 methods with dispersion agree on the sign, and span 0.13 eV, or 29% of r²SCAN+rVV10's value. RPBE, without dispersion, has the same sign as r²SCAN+rVV10.", "zero_point_term_to_add_eV": {"r²SCAN+rVV10": -0.04}}, {"quantity": "reaction energy before anything leaves", "definition": "The energy of the path's end less that of the reactants apart.", "eV": {"r²SCAN+rVV10": 0.13, "CCSD(T) on a cluster": 0.12, "HSE06-D3(BJ)": 0.0, "rev-vdW-DF2": 0.12, "RPBE": 0.73, "ωB97M-V on a cluster": 0.12}, "agreement": "The slab's 3 methods with dispersion span 0.13 eV, or 100% of r²SCAN+rVV10's value. RPBE, without dispersion, has the same sign as r²SCAN+rVV10.", "zero_point_term_to_add_eV": {"r²SCAN+rVV10": 0.0}}, {"quantity": "desorption energy of what leaves", "definition": "The energy of the products apart less that of the path's end. It includes the surface's relaxation afterwards, and no barrier to it was searched for.", "eV": {"r²SCAN+rVV10": 0.32, "CCSD(T) on a cluster": 0.28, "HSE06-D3(BJ)": 0.32, "rev-vdW-DF2": 0.25, "RPBE": -0.22, "ωB97M-V on a cluster": 0.3}, "agreement": "The slab's 3 methods with dispersion agree on the sign, and span 0.07 eV, or 22% of r²SCAN+rVV10's value. RPBE, without dispersion, has the opposite sign to r²SCAN+rVV10.", "zero_point_term_to_add_eV": {"r²SCAN+rVV10": -0.04}}], "rate_constants": {"about": "log₁₀ of rates in s⁻¹ over one saddle at one site, by harmonic transition-state theory. Each takes its method's energies, and r²SCAN+rVV10's quantum vibrations of the atoms that the zero-point terms cover, with those under 50 cm⁻¹ raised to that. The spread is that of the methods with dispersion. It isn't the whole error, since tunnelling, other paths, anharmonic motion and the other atoms' entropy are left out. None is given where a barrier is too low for the theory, or from a molecule that the method binds by under 3kT. They haven't been checked against measurements, and aren't rates of growth or etching.", "tables": [{"of": "From the gas over the saddle. It's for a free site and an ideal gas at 1 Torr, and holds while adsorbed molecules mostly desorb again. None is given where they would mostly fill the site.", "rates": [{"celsius": 100, "log10_per_second": {"r²SCAN+rVV10": -7.4, "CCSD(T) on a cluster": -10.5, "HSE06-D3(BJ)": -7.0, "rev-vdW-DF2": -7.6, "RPBE": -15.2, "ωB97M-V on a cluster": -11.6}, "spread_in_decades": 4.6}, {"celsius": 200, "log10_per_second": {"r²SCAN+rVV10": -5.3, "CCSD(T) on a cluster": -7.7, "HSE06-D3(BJ)": -4.9, "rev-vdW-DF2": -5.4, "RPBE": -11.4, "ωB97M-V on a cluster": -8.6}, "spread_in_decades": 3.7}, {"celsius": 300, "log10_per_second": {"r²SCAN+rVV10": -3.9, "CCSD(T) on a cluster": -5.8, "HSE06-D3(BJ)": -3.6, "rev-vdW-DF2": -4.0, "RPBE": -8.9, "ωB97M-V on a cluster": -6.6}, "spread_in_decades": 3.0}, {"celsius": 400, "log10_per_second": {"r²SCAN+rVV10": -2.8, "CCSD(T) on a cluster": -4.5, "HSE06-D3(BJ)": -2.6, "rev-vdW-DF2": -2.9, "RPBE": -7.2, "ωB97M-V on a cluster": -5.1}, "spread_in_decades": 2.5}]}, {"of": "From the path's start over the saddle. The molecule can desorb instead, so this doesn't rank gases by how readily they react.", "rates": [{"celsius": 100, "log10_per_second": {"r²SCAN+rVV10": -4.1, "CCSD(T) on a cluster": -7.8, "HSE06-D3(BJ)": -4.6, "rev-vdW-DF2": -2.5, "RPBE": null, "ωB97M-V on a cluster": -8.5}, "spread_in_decades": 6.0}, {"celsius": 200, "log10_per_second": {"r²SCAN+rVV10": -0.5, "CCSD(T) on a cluster": -3.4, "HSE06-D3(BJ)": -0.9, "rev-vdW-DF2": 0.7, "RPBE": null, "ωB97M-V on a cluster": -4.0}, "spread_in_decades": 4.7}, {"celsius": 300, "log10_per_second": {"r²SCAN+rVV10": 1.8, "CCSD(T) on a cluster": -0.5, "HSE06-D3(BJ)": 1.5, "rev-vdW-DF2": 2.9, "RPBE": null, "ωB97M-V on a cluster": -1.0}, "spread_in_decades": 3.9}, {"celsius": 400, "log10_per_second": {"r²SCAN+rVV10": 3.5, "CCSD(T) on a cluster": 1.5, "HSE06-D3(BJ)": 3.2, "rev-vdW-DF2": 4.4, "RPBE": null, "ωB97M-V on a cluster": 1.1}, "spread_in_decades": 3.3}]}, {"of": "Backwards from the path's end over the saddle. The molecule can desorb instead, so this doesn't rank gases by how readily they react.", "rates": [{"celsius": 100, "log10_per_second": {"r²SCAN+rVV10": 5.0, "CCSD(T) on a cluster": 1.8, "HSE06-D3(BJ)": 3.7, "rev-vdW-DF2": 4.7, "RPBE": null, "ωB97M-V on a cluster": 0.6}, "spread_in_decades": 4.4}, {"celsius": 200, "log10_per_second": {"r²SCAN+rVV10": 6.6, "CCSD(T) on a cluster": 4.0, "HSE06-D3(BJ)": 5.5, "rev-vdW-DF2": 6.4, "RPBE": null, "ωB97M-V on a cluster": 3.1}, "spread_in_decades": 3.5}, {"celsius": 300, "log10_per_second": {"r²SCAN+rVV10": 7.6, "CCSD(T) on a cluster": 5.5, "HSE06-D3(BJ)": 6.7, "rev-vdW-DF2": 7.4, "RPBE": null, "ωB97M-V on a cluster": 4.8}, "spread_in_decades": 2.8}, {"celsius": 400, "log10_per_second": {"r²SCAN+rVV10": 8.4, "CCSD(T) on a cluster": 6.6, "HSE06-D3(BJ)": 7.6, "rev-vdW-DF2": 8.2, "RPBE": null, "ωB97M-V on a cluster": 5.9}, "spread_in_decades": 2.5}]}]}, "notes": ["A separate search over sites and conformers found no product of this equation alone that lies more than 0.05 eV below this path's.", "HSE06-D3(BJ)'s exact exchange is on VASP's coarser grid (PRECFOCK = Fast). "], "states": {"about": "All of these are r²SCAN+rVV10's, unless a key names another method. An atom's number is its place in the cell, and a bonded neighbour is any atom within about 1.3 times the sum of the covalent radii, which at a saddle can be a mere contact. Energies count from the surface before the step, with any arriving gas far away. An imaginary wavenumber is from DFT's curvature along a direction that the optimiser's model gave, so its size is roughly a lower limit. Stiff vibrations are the harmonic ones above 1300 cm⁻¹, of the atoms around the reacting bonds alone. A slab's gap and edges are those of the whole thin slab at its k-points, surface states and underside included, so they aren't the material's own. Those points omit Γ, so they can overstate even the slab's gap, and serve only to compare states. Where a molecule has no bound empty level, its LUMO is a state of its box. The dipole is the whole cell's, and is positive where its positive end is on top. Bader's charges are left out where their basins were doubtful, and on a slab with covalent bonds between like atoms, where their signs can mislead. Hirshfeld's are on another scale, and are usually several times smaller. ", "in_order": [{"state": "the surface before the step", "is": "a minimum", "lengths_Å": {"Si55–H79": 1.49}, "stiff_vibrations_per_cm": [2152, 2159], "bonded_neighbours_Å": {"Si55": "H79 1.49, Si47 2.35, Si42 2.35, Si54 2.41", "H79": "Si55 1.49"}, "hirshfeld_charges_e": {"Si55": 0.07, "H79": -0.07}, "gap_eV": {"r²SCAN+rVV10": 1.69, "HSE06-D3(BJ)": 2.12}, "band_edges_from_the_vacuum_eV": {"r²SCAN+rVV10": {"highest_filled": -5.26, "lowest_empty": -3.56}, "HSE06-D3(BJ)": {"highest_filled": -5.5, "lowest_empty": -3.38}}, "dipole_e_Å": 0.04}, {"state": "the arriving gas", "is": "a molecule of ZnCl₂", "lengths_Å": {"Zn81–Cl83": 2.06}, "bonded_neighbours_Å": {"Zn81": "Cl82 2.06, Cl83 2.06", "Cl83": "Zn81 2.06"}, "hirshfeld_charges_e": {"Zn81": 0.47, "Cl83": -0.23}, "homo_lumo_gap_eV": {"r²SCAN+rVV10": 5.9, "HSE06-D3(BJ)": 6.79}}, {"state": "the path's start", "is": "a minimum", "energy_eV": -0.56, "lengths_Å": {"H79–Cl83": 3.1, "Zn81–Si55": 3.08, "Si55–H79": 1.52, "Zn81–Cl83": 2.1}, "stiff_vibrations_per_cm": [2008, 2189], "bonded_neighbours_Å": {"Si55": "H79 1.52, Si47 2.35, Si42 2.36, Si54 2.40", "H79": "Si55 1.52", "Zn81": "Cl82 2.10, Cl83 2.10", "Cl83": "Zn81 2.10"}, "hirshfeld_charges_e": {"Si55": 0.06, "H79": -0.08, "Zn81": 0.41, "Cl83": -0.2}, "gap_eV": {"r²SCAN+rVV10": 1.68, "HSE06-D3(BJ)": 2.11}, "dipole_e_Å": -0.31}, {"state": "the saddle", "is": "a saddle", "energy_eV": 0.77, "lengths_Å": {"H79–Cl83": 1.63, "Zn81–Si55": 2.42, "Si55–H79": 1.9, "Zn81–Cl83": 2.42}, "angles_deg": {"Si55–H79–Cl83": 173, "Zn81–Cl83–H79": 47, "H79–Si55–Zn81": 46, "Cl83–Zn81–Si55": 94}, "imaginary_wavenumber_per_cm": 805, "stiff_vibrations_per_cm": [2161], "bonded_neighbours_Å": {"Si55": "H79 1.90, Si42 2.36, Si47 2.36, Si54 2.41, Zn81 2.42", "H79": "Cl83 1.63, Zn81 1.77, Si55 1.90", "Zn81": "H79 1.77, Cl82 2.09, Cl83 2.42, Si55 2.42", "Cl83": "H79 1.63, Zn81 2.42"}, "hirshfeld_charges_e": {"Si55": -0.02, "H79": 0.0, "Zn81": 0.37, "Cl83": -0.14}, "gap_eV": {"r²SCAN+rVV10": 1.7, "HSE06-D3(BJ)": 2.13}, "dipole_e_Å": -0.44}, {"state": "the path's end", "is": "a minimum", "energy_eV": 0.13, "lengths_Å": {"H79–Cl83": 1.3, "Zn81–Si55": 2.31, "Si55–H79": 3.75, "Zn81–Cl83": 2.69}, "stiff_vibrations_per_cm": [2160, 2566], "bonded_neighbours_Å": {"Si55": "Zn81 2.31, Si47 2.36, Si42 2.36, Si54 2.42", "H79": "Cl83 1.30", "Zn81": "Cl82 2.12, Cl83 2.69, Si55 2.31", "Cl83": "H79 1.30, Zn81 2.69"}, "hirshfeld_charges_e": {"Si55": -0.05, "H79": 0.08, "Zn81": 0.29, "Cl83": 0.0}, "gap_eV": {"r²SCAN+rVV10": 1.69, "HSE06-D3(BJ)": 2.12}, "dipole_e_Å": -0.24}, {"state": "the surface after the step", "is": "a minimum", "lengths_Å": {"Zn81–Si55": 2.3}, "stiff_vibrations_per_cm": [2157], "bonded_neighbours_Å": {"Si55": "Zn81 2.30, Si42 2.36, Si47 2.36, Si54 2.41", "Zn81": "Cl82 2.09, Si55 2.30"}, "hirshfeld_charges_e": {"Si55": -0.04, "Zn81": 0.33}, "gap_eV": {"r²SCAN+rVV10": 1.7, "HSE06-D3(BJ)": 2.13}, "band_edges_from_the_vacuum_eV": {"r²SCAN+rVV10": {"highest_filled": -5.78, "lowest_empty": -4.07}, "HSE06-D3(BJ)": {"highest_filled": -6.03, "lowest_empty": -3.9}}, "dipole_e_Å": -0.3}, {"state": "the leaving gas", "is": "a molecule of HCl", "lengths_Å": {"H79–Cl83": 1.28}, "stiff_vibrations_per_cm": [2973], "bonded_neighbours_Å": {"H79": "Cl83 1.28", "Cl83": "H79 1.28"}, "hirshfeld_charges_e": {"H79": 0.11, "Cl83": -0.11}, "homo_lumo_gap_eV": {"r²SCAN+rVV10": 7.8, "HSE06-D3(BJ)": 8.31}}]}, "structures": {"about": "Positions in Å of the reacting groups and the atoms that hold them, with the vacuum along +z. The slab is periodic in its plane, so two bonded atoms may be printed a cell apart. The minima and saddles are r²SCAN+rVV10's.", "the path's start": "Si42 6.87 9.43 13.73; Si47 9.60 12.17 13.70; Si54 10.40 8.64 14.94; Si55 8.71 10.34 14.89; H79 8.36 10.74 16.31; Zn81 6.92 9.59 17.27; Cl82 8.20 8.15 18.10; Cl83 5.37 10.99 17.10", "the saddle": "Si42 6.85 9.43 13.71; Si47 9.61 12.17 13.70; Si54 10.38 8.66 14.93; Si55 8.67 10.35 14.89; H79 8.37 11.70 16.21; Zn81 8.06 10.29 17.24; Cl82 7.64 8.89 18.73; Cl83 8.04 12.70 17.44", "the path's end": "Si42 6.89 9.43 13.68; Si47 9.58 12.14 13.71; Si54 10.34 8.67 14.95; Si55 8.63 10.38 14.96; H79 9.52 13.47 16.89; Zn81 7.49 11.02 16.86; Cl82 5.87 11.04 18.22; Cl83 8.39 13.47 17.54"}, "run_times": ["search for the step's paths with the learned potential PET-MAD and D3(BJ) (83 atoms): 659 s on 16 vCPUs (Intel Xeon).", "first guesses at the step's saddles with the learned potential PET-MAD and D3(BJ) (83 atoms): 243 s on 16 vCPUs (AMD EPYC).", "searches for saddles and their ends with a learned potential, and not DFT, 3 runs (83 atoms): 5 to 38 s each on one shared H100.", "relaxations with a learned potential, and not DFT, 2 runs (81 to 83 atoms): 16 to 17 s each on one shared H100.", "checks of the proposed structures with the learned potential PET-MAD and D3(BJ), 2 runs (83 atoms): 41 to 70 s each on 8 vCPUs (AMD EPYC, Intel Xeon).", "search for the lowest product with the learned potential PET-MAD and D3(BJ) (83 atoms): 119 s on 16 vCPUs (AMD EPYC).", "single points of a molecule or a capped cluster in HSE06-D3(BJ), ωB97M-V, r²SCAN+rVV10, in a triple-zeta basis, in PySCF, 7 runs (2 to 17 atoms): 9 to 157 s each on 8 vCPUs (AMD EPYC, Intel Xeon).", "CCSD(T) of a molecule or a capped cluster in a triple-zeta basis, with MP2 in a quadruple-zeta one, in PySCF, 3 runs (2 to 14 atoms): 7 to 58 s each on 8 vCPUs (AMD EPYC, Intel Xeon).", "CCSD(T) of a molecule or a capped cluster in a triple-zeta basis, with MP2 in a quadruple-zeta one, in PySCF, 4 runs (15 to 17 atoms): 346 to 860 s each on 16 vCPUs (AMD EPYC, Intel Xeon)."]}